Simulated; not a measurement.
{"subject": "A step of wet etching: the Ge–S bond of GeH₂(OH)–SGeH₃, attacked in water by HCl, with 3 further water molecules", "context": "The cluster is a free molecule that stands for one site of GeS₂, with no lattice to hold it. The etchant is met in hydrochloric acid and the SC-2 clean. Clusters and etchants are crossed systematically, so this needn't be a workable etch, and one step's rate isn't a film's etch rate.", "cluster_smiles": "[OH][GeH2:1][S:2][GeH3]", "etchant_smiles": "[ClH:3]", "numbered_atoms": "1 is the centre, 2 leaves it, and 3 or an atom like it attacks. Protons on N, O, S and halogens are free to move, so the names are of the starting forms.", "total_charge": 0, "method": {"search": "A learned potential (OrbMol-v2), with a correction for the solvent that we fitted to DFT, searched at random for the complexes, intermediates and saddles, with protons passing directly or by way of the other molecules. It kept only paths on which the named etchant breaks the named bond, though a water may bind the centre too, and which leave the cluster's other bonds whole. So an attack by another of the molecules, on another bond or on a capping group may be faster. Most of that search ran on a quicker network that we taught to copy the potential, which then refined the lowest. All structures are closed shells, so no path by way of radicals, or of the solid's own electrons and holes, was searched.", "structures_and_vibrations": "B3LYP-D4 in PySCF, in a C-PCM continuum of water with SMD's radii (but at least 2 Å for metals), then converged the lowest candidates, followed each saddle downhill to both its ends by relaxations in short steps, and gave the vibrations, by differences of its forces. Its basis is def2-SVP on H to F, and def2-TZVP on heavier atoms without the main groups' f functions, with diffuse functions on N, chalcogens and halogens. Every structure, vibration and energy here is from DFT or beyond. ", "energies": "Final energies are single points by PySCF, in the def2-TZVPD basis with density fitting, in SMD's continuum of water at 25 °C, with SMD18's radii for Br and I and at least 2 Å for each metal. Elements past Kr have def2's scalar-relativistic core potentials, and there is no other relativity, no spin–orbit coupling and no counterpoise correction. The second continuum is C-PCM, with 1.2 times the van der Waals radii (1.32 Å for H, and at least 2.4 Å for metals) and no surface tensions. The values in a vacuum are on the same structures. There most ions with two or more negative charges don't bind their last electrons, which only the basis holds in. CCSD(T) is a composite estimate of its basis limit in a vacuum, with ωB97M-V's solvation energy added: Hartree–Fock in quadruple zeta, MP2's correlation extrapolated from triple and quadruple zeta (both by PySCF), and Psi4's DLPNO-CCSD(T) less its local MP2 in triple zeta, with its normal cut-offs, but for a tight one on pairs and looser ones on triples. The bases are jun-cc-pV(n+d)Z for H, B to F and Al to Cl, cc-pwCVnZ for the d block, and aug-cc-pwCVnZ less its highest diffuse shell for the heavier p block, with core potentials from Cu on. The d block's outer cores and the heavier p block's d shells are correlated, and other cores are frozen. On 14 small reactions of ours, the local approximation was 0.014 eV (0.6% of their mean size) from canonical CCSD(T) on average, and at most 0.04 eV (3%), and bound every complex a little too weakly.", "charges_and_bond_orders": "Charges, Wiberg's bond orders (both in intrinsic atomic orbitals) and frontier levels are ωB97M-V's in SMD. Atoms are numbered by their lines in that point's own structure, and angles are in degrees.", "free_energies": "A free energy adds to each method's energy the zero-point and thermal terms of a rigid rotor and harmonic oscillator, with Grimme's free-rotor entropy for soft modes, at 1 mol/L. Each state is the lowest arrangement that was found for it, with no symmetry number or entropy of conformers, so values are for one bond. Changes of conformer and of hydrogen bonds, the moves of protons away from an intermediate's centre or within the reactants' and products' complexes, and a metal's uptake of water are all taken to be fast.", "barriers_and_rates": "The barrier is the largest rise in free energy along the path, from the separate reactants, their complex, or any intermediate that is reached before that rise's top. B3LYP-D4, with estimated thermal terms, judges which minima off the path are so reached. But where such a minimum seemed deep enough to raise the barrier, and its way in lay within about 30 kJ/mol of that top, ωB97M-V at 25 °C settles it for all methods. Every method's barrier is along the path that is lowest by ωB97M-V, which needn't be its own lowest. Rates are Eyring's, with no tunnelling or recrossing. The continuum is that of pure water at 25 °C at every temperature, which is a rough stand-in for a hot or concentrated bath, and its own entropy is counted in the energy. Bringing molecules together costs a gas's entropy here, so a barrier from the separate reactants probably grows too fast with temperature, by roughly 15 kJ/mol in 100 K, and these rates give no reliable activation energy."}, "known_errors": "These calculations missed their check against measurements, in every method. On 31 measured rates of molecules in water, ωB97M-V's barriers are 13 kJ/mol (17%) off on average, which is over a hundredfold in rate. It orders 49 of 53 clearly different pairs of molecules' rates rightly, but its differences are about as far off as the measured ones are large. Against 19 etch rates of Si, Ge and their compounds, each taken as one site's barrier, it's 27 kJ/mol (30%) off, and orders only 16 of 21 clear pairs rightly, so it doesn't predict selectivities. Its 22 activation energies are 30 kJ/mol (51%) too low on average. No molecule tested an oxidation, fluoride's attack on Si, or any bond of Si or Ge but Si–O, and nothing tested HfO₂, ZrO₂, a low-k film or any III–V compound but AlN. In our own tests, three new searches in place of the one, with an earlier and less thorough way of following them up, moved 102 barriers by 4 kJ/mol (6%) on average, 13 of them by over 10, and by at most 26. Converging and vibrating the structures again in a triple-zeta basis on every atom moved 21 smaller cases' barriers by 1.2 kJ/mol (1.4%) on average, and by at most 4. The forces leave out the grid's response. Adding it, on a finer grid, moved 34 structures' free energies by 0.3 kJ/mol on average (0.4% of a typical barrier), and by at most 3.", "separate_reactants": {"about": "The zero of every level is the cluster alone at 1 mol/L, and the etchant together with its waters at 1 mol/L, each in the continuum. That leaves out the coming together of Cl⁻ and H₃O⁺ from a dilute bath, whose free energy is +22 kJ/mol by ωB97M-V at 1 mol/L, from three waters round each.", "cluster": {"centre": "Ge2", "centre's_charge": 0.9, "centre's_neighbours": [{"atoms": "Ge2–S3", "group": "S(Ge), which leaves", "length_ang": 2.24, "bond_order": 0.96, "charge": -0.49, "hydrogen_bonds_accepted": 0}, {"atoms": "Ge2–O1", "group": "OH", "length_ang": 1.819, "bond_order": 0.74, "charge": -0.89, "hydrogen_bonds_accepted": 0, "angle_from_the_leaving_atom": 110}, {"atoms": "Ge2–H6", "group": "H", "length_ang": 1.531, "bond_order": 0.92, "charge": -0.09, "angle_from_the_leaving_atom": 111}, {"atoms": "Ge2–H7", "group": "H", "length_ang": 1.535, "bond_order": 0.92, "charge": -0.09, "angle_from_the_leaving_atom": 106}], "highest_filled_eV": -9.343, "lowest_empty_eV": 0.879}, "etchant_with_its_waters": {"molecules": "Cl⁻ + H₃O⁺ + 2 H₂O", "highest_filled_eV": -9.665}}, "mechanism": "direct: no adduct of the new group was found to lie on the path", "lowest_path_found": [{"point": "the reactants' complex", "molecules": "Ge₂H₆SO + Cl⁻ + H₃O⁺ + 2 H₂O", "free_energy_at_25_C_kJ_per_mol": {"ωB97M-V": 14.7, "PBE0-D3(BJ)": 9.7, "r²SCAN-D4": 13.0, "LC-ωPBE-D3(BJ)": 13.1, "ωB97M-V in C-PCM": 11.9}, "energy_without_thermal_terms_by_ωB97M-V_kJ_per_mol": -42.3, "centre": "Ge2", "centre's_charge": 0.9, "centre's_neighbours": [{"atoms": "Ge2–S3", "group": "S(Ge), which leaves", "length_ang": 2.249, "bond_order": 0.94, "charge": -0.47, "hydrogen_bonds_accepted": 1}, {"atoms": "Ge2–O1", "group": "OH", "length_ang": 1.823, "bond_order": 0.72, "charge": -0.82, "hydrogen_bonds_accepted": 1, "angle_from_the_leaving_atom": 110}, {"atoms": "Ge2–H10", "group": "H", "length_ang": 1.529, "bond_order": 0.94, "charge": -0.07, "angle_from_the_leaving_atom": 107}, {"atoms": "Ge2–H11", "group": "H", "length_ang": 1.532, "bond_order": 0.92, "charge": -0.09, "angle_from_the_leaving_atom": 110}]}, {"point": "saddle 1", "what": "Between the two ends of its descents, Ge2–Cl5 forms, Ge2–S3 breaks and H19 moves from O7 to S3.", "unstable_mode_per_cm": "978i", "that_mode_mostly_changes": ["O7–H19", "S3–H19"], "free_energy_at_25_C_kJ_per_mol": {"ωB97M-V": 61.3, "PBE0-D3(BJ)": 56.4, "r²SCAN-D4": 56.7, "LC-ωPBE-D3(BJ)": 60.3, "ωB97M-V in C-PCM": 61.5}, "energy_without_thermal_terms_by_ωB97M-V_kJ_per_mol": 25.1, "centre": "Ge2", "centre's_charge": 0.97, "centre's_neighbours": [{"atoms": "Ge2–S3", "group": "S(Ge), which leaves", "length_ang": 3.147, "bond_order": 0.16, "charge": -0.62, "hydrogen_bonds_accepted": 1}, {"atoms": "Ge2–O1", "group": "OH", "length_ang": 1.811, "bond_order": 0.74, "charge": -0.83, "hydrogen_bonds_accepted": 1, "angle_from_the_leaving_atom": 87}, {"atoms": "Ge2–Cl5", "group": "Cl", "length_ang": 2.261, "bond_order": 0.73, "charge": -0.45, "hydrogen_bonds_accepted": 0, "angle_from_the_leaving_atom": 174}, {"atoms": "Ge2–H10", "group": "H", "length_ang": 1.52, "bond_order": 0.92, "charge": -0.07, "angle_from_the_leaving_atom": 76}, {"atoms": "Ge2–H11", "group": "H", "length_ang": 1.519, "bond_order": 0.92, "charge": -0.07, "angle_from_the_leaving_atom": 76}], "other_changing_bonds": [{"atoms": "S3–H19", "length_ang": 1.636, "bond_order": 0.52}, {"atoms": "O7–H19", "length_ang": 1.239, "bond_order": 0.4}]}, {"point": "the products' complex", "molecules": "GeH₃OCl + GeH₄S + 3 H₂O", "free_energy_at_25_C_kJ_per_mol": {"ωB97M-V": 20.7, "PBE0-D3(BJ)": 28.5, "r²SCAN-D4": 30.3, "LC-ωPBE-D3(BJ)": 21.9, "ωB97M-V in C-PCM": 22.2}, "energy_without_thermal_terms_by_ωB97M-V_kJ_per_mol": -22.6, "centre": "Ge2", "centre's_charge": 1.01, "centre's_neighbours": [{"atoms": "Ge2–S3", "group": "SH(Ge), which leaves", "length_ang": 4.458, "bond_order": 0, "charge": -0.35, "hydrogen_bonds_accepted": 1}, {"atoms": "Ge2–O1", "group": "OH", "length_ang": 1.789, "bond_order": 0.79, "charge": -0.85, "hydrogen_bonds_accepted": 1}, {"atoms": "Ge2–Cl5", "group": "Cl", "length_ang": 2.218, "bond_order": 0.8, "charge": -0.4, "hydrogen_bonds_accepted": 0}, {"atoms": "Ge2–H10", "group": "H", "length_ang": 1.525, "bond_order": 0.93, "charge": -0.07}, {"atoms": "Ge2–H11", "group": "H", "length_ang": 1.528, "bond_order": 0.91, "charge": -0.08}]}], "barrier": {"at_25_C_kJ_per_mol": {"ωB97M-V": 61.3, "PBE0-D3(BJ)": 56.4, "r²SCAN-D4": 56.7, "LC-ωPBE-D3(BJ)": 60.3, "ωB97M-V in C-PCM": 61.5}, "range_over_the_methods_kJ_per_mol": 5.1, "that_range_as_percent_of_ωB97M-V's_barrier": 8, "by_ωB97M-V_it_runs": "from the separate reactants to saddle 1", "its_parts_by_ωB97M-V_kJ_per_mol": {"energy_in_a_vacuum": -29.2, "the_continuum": 54.2, "zero_point_energy": -8.4, "thermal_enthalpy": 5.5, "minus_T_times_entropy": 39.1}, "the_same_rise_by_the_structures'_B3LYP-D4_kJ_per_mol": 61.6}, "rates": [{"celsius": 25, "barrier_by_ωB97M-V_kJ_per_mol": 61.3, "log10_of_the_rate_per_second_with_1_mol_per_L_of_etchant_with_its_parts_together": {"ωB97M-V": 2.1, "PBE0-D3(BJ)": 2.9, "r²SCAN-D4": 2.9, "LC-ωPBE-D3(BJ)": 2.2, "ωB97M-V in C-PCM": 2.0}}, {"celsius": 80, "barrier_by_ωB97M-V_kJ_per_mol": 69.6, "log10_of_the_rate_per_second_with_1_mol_per_L_of_etchant_with_its_parts_together": {"ωB97M-V": 2.6, "PBE0-D3(BJ)": 3.3, "r²SCAN-D4": 3.3, "LC-ωPBE-D3(BJ)": 2.7, "ωB97M-V in C-PCM": 2.5}}], "other_minima": [{"point": "intermediate 1", "what": "an adduct", "molecules": "Ge₂H₉SO₂⁺ + Cl⁻ + 2 H₂O", "free_energy_at_25_C_kJ_per_mol": {"ωB97M-V": 22.2, "PBE0-D3(BJ)": 26.7, "r²SCAN-D4": 30.0, "LC-ωPBE-D3(BJ)": 25.4, "ωB97M-V in C-PCM": 22.5}, "energy_without_thermal_terms_by_ωB97M-V_kJ_per_mol": -32.7, "centre": "Ge2", "centre's_charge": 0.86, "centre's_neighbours": [{"atoms": "Ge2–S3", "group": "S(Ge), which leaves", "length_ang": 2.228, "bond_order": 0.99, "charge": -0.46, "hydrogen_bonds_accepted": 0}, {"atoms": "Ge2–O1", "group": "OH₂", "length_ang": 1.961, "bond_order": 0.5, "charge": -0.7, "hydrogen_bonds_accepted": 0, "angle_from_the_leaving_atom": 101}, {"atoms": "Ge2–O8", "group": "OH₂", "length_ang": 2.502, "bond_order": 0.16, "charge": -0.73, "hydrogen_bonds_accepted": 0, "angle_from_the_leaving_atom": 90}, {"atoms": "Ge2–H10", "group": "H", "length_ang": 1.521, "bond_order": 0.93, "charge": -0.07, "angle_from_the_leaving_atom": 116}, {"atoms": "Ge2–H11", "group": "H", "length_ang": 1.521, "bond_order": 0.94, "charge": -0.05, "angle_from_the_leaving_atom": 114}]}], "net_reaction": {"about": "That bond's reaction with the neutral reagent, between separate molecules in the continuum with no explicit water, each at 1 mol/L but for water, which is pure. Against eight measured equilibria, ωB97M-V's net reactions are 28 kJ/mol (109%) too favourable for the four in which HF replaces a borate's OH, and 6 (47%) off on average for the rest.", "smiles": "Cl + [OH][GeH2][S][GeH3] >> [OH][GeH2][Cl] + [SH][GeH3]", "free_energy_at_25_C_kJ_per_mol": {"ωB97M-V": -32.9, "PBE0-D3(BJ)": -28.9, "r²SCAN-D4": -31.1, "LC-ωPBE-D3(BJ)": -28.4, "CCSD(T)": -28.8, "ωB97M-V in C-PCM": -29.2}, "energy_without_thermal_terms_by_ωB97M-V_kJ_per_mol": -26.1}, "other_saddles_or_held_points": {"about": "These are the structures' own B3LYP-D4 energies, with no thermal terms, above the reactants' complex. None is on the paths above.", "list": [{"between": ["the reactants' complex", "intermediate 1"], "is_a_saddle": true, "energy_kJ_per_mol": 23.0, "changing_bonds_ang": ["Ge–O 3.27"]}, {"between": ["the reactants' complex", "a side reaction's product"], "is_a_saddle": false, "energy_kJ_per_mol": 43.8, "changing_bonds_ang": ["Ge–Cl 3.82"]}, {"between": ["the products' complex", "intermediate 1"], "is_a_saddle": true, "energy_kJ_per_mol": 79.4, "changing_bonds_ang": ["Ge–S 3.13"]}]}, "starts_in_the_search": 10602, "series": ["GeH₂(OH) bound to a chalcogen, in which what changes is the group that leaves", "GeH₂(OH)–SGeH₃ with each etchant"], "structures_ang": {"the separate cluster": ["O 0.272 1.659 -1.453", "Ge -0.285 -0.071 -1.526", "S -1.399 -0.600 0.344", "Ge 0.287 -0.546 1.859", "H -0.475 2.279 -1.447", "H 1.030 -0.848 -1.632", "H -1.279 -0.241 -2.683", "H 1.460 -1.374 1.311", "H 0.705 0.913 2.102", "H -0.317 -1.172 3.124"], "the reactants' complex": ["O 0.855 -1.592 0.032", "Ge 1.670 -1.117 -1.528", "S 0.715 0.735 -2.373", "Ge 1.076 2.216 -0.682", "Cl 1.907 -0.357 2.629", "O -1.596 -1.191 0.563", "O -1.141 0.160 2.692", "O -2.402 0.341 -1.355", "H 1.277 -1.181 0.838", "H 1.370 -2.250 -2.509", "H 3.139 -0.846 -1.189", "H 2.536 2.067 -0.233", "H 0.092 1.905 0.451", "H 0.799 3.582 -1.325", "H -1.515 -0.236 3.494", "H -0.621 -1.400 0.285", "H -1.979 -0.590 -0.168", "H -1.504 -0.639 1.427", "H -0.158 0.030 2.766", "H -1.547 0.475 -1.819", "H -2.972 -0.111 -1.998"], "saddle 1": ["O -0.836 0.343 -1.948", "Ge -0.550 2.131 -1.911", "S 0.552 1.713 1.007", "Ge -1.284 0.806 1.876", "Cl -1.271 2.669 -3.985", "O 0.756 -2.494 2.268", "O 1.952 -0.765 0.604", "O 1.355 -1.263 -1.917", "H 0.529 -0.718 -1.983", "H -1.535 2.877 -1.025", "H 0.936 2.432 -2.019", "H -0.949 0.003 3.154", "H -1.958 -0.154 0.867", "H -2.277 1.931 2.231", "H -1.463 0.059 -1.262", "H 0.302 -3.219 1.809", "H 0.046 -2.004 2.714", "H 1.082 -2.171 -2.118", "H 1.345 0.300 0.786", "H 1.751 -1.035 -0.346", "H 1.517 -1.442 1.197"], "the products' complex": ["O 1.945 0.255 0.852", "Ge 2.161 -1.503 1.103", "S -0.653 -1.810 -2.341", "Ge -2.372 -1.122 -1.017", "Cl 0.160 -2.323 1.594", "O -0.028 1.712 2.087", "O -0.863 2.630 -0.374", "O 1.015 0.992 -1.560", "H 1.645 0.485 -0.074", "H 3.005 -1.679 2.361", "H 2.576 -2.194 -0.196", "H -3.347 -0.480 -2.014", "H -2.975 -2.358 -0.335", "H -1.846 -0.106 0.003", "H -1.740 2.248 -0.536", "H 0.006 -2.469 -1.365", "H 0.380 2.395 2.641", "H 0.726 1.168 1.752", "H -0.636 2.353 0.548", "H 0.535 0.210 -1.900", "H 0.306 1.597 -1.228"], "intermediate 1": ["O -0.908 -0.912 -1.183", "Ge -0.670 -1.088 0.755", "S 1.264 -0.025 1.059", "Ge 0.486 1.935 1.900", "Cl 1.598 1.043 -3.849", "O -0.881 1.525 -2.063", "O 1.013 -1.768 -2.698", "O -0.828 -1.511 3.216", "H -0.162 -1.323 -1.745", "H -1.927 -0.317 1.130", "H -0.548 -2.604 0.766", "H -0.340 2.653 0.821", "H 1.760 2.713 2.257", "H -0.369 1.622 3.137", "H -0.963 0.058 -1.497", "H -0.633 2.122 -1.338", "H -0.073 1.468 -2.639", "H 1.780 -2.061 -2.180", "H 1.286 -0.900 -3.098", "H -0.848 -0.665 3.693", "H -0.038 -1.963 3.555"]}, "run_times": ["search by a learned potential (OrbMol-v2) plus a model of solvation, 2 runs (11 to 21 atoms): 124 to 924 s each on 16 vCPUs (AMD EPYC).", "convergence of saddles, with the descents to their ends, by B3LYP-D4 in C-PCM water, in PySCF, 5 runs (21 atoms): 664 to 1,428 s each on 8 vCPUs (AMD EPYC, Intel Xeon).", "relaxation of the lowest candidates by B3LYP-D4 in C-PCM water, in PySCF, 4 runs (21 atoms): 143 to 581 s each on 8 vCPUs (AMD EPYC, Intel Xeon).", "vibrations by B3LYP-D4 in C-PCM water, in PySCF, 4 runs (21 atoms): 541 to 733 s each on 16 vCPUs (AMD EPYC, Intel Xeon).", "def2-TZVPD single points in PySCF, in four functionals in SMD water, and in ωB97M-V also in C-PCM and a vacuum, 12 runs (2 to 21 atoms): 9 to 793 s each on 4 vCPUs (AMD EPYC, Intel Xeon).", "search by a learned potential (OrbMol-v2) plus a model of solvation, 4 runs (2 to 10 atoms): 9 to 261 s each on 4 vCPUs (AMD EPYC, Intel Xeon).", "relaxation of the lowest candidates by B3LYP-D4 in C-PCM water, in PySCF, 5 runs (2 to 11 atoms): 16 to 324 s each on 4 vCPUs (AMD EPYC).", "vibrations by B3LYP-D4 in C-PCM water, in PySCF, 5 runs (2 to 11 atoms): 7 to 218 s each on 4 vCPUs (AMD EPYC)."]}